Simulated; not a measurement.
{"material": "ReO₃ on SiGe(001)", "family": "metallic compounds on silicon and germanium", "design": {"semiconductor": "SiGe", "face": "(001)", "contact": "ReO3"}, "name": "ReO₃ on SiGe(001)", "semiconductor": "SiGe", "semiconductor_face": "(001)", "contact": "ReO3", "contact_structure": "relaxed from COD 1010031", "contact_space_group": "Pm-3m", "spin": "none, so any magnetic order is left out", "terminating_element": null, "segregated_element": null, "method": "Periodic cells of alternating semiconductor and contact, each with two interfaces and its own orientation of the contact, which takes the strain. The learned potential PET-MAD chose each cell's endings and arrangement. Our DFT code then relaxed all but the semiconductor's middle in r²SCAN (PAW, 480 eV). A barrier joins r²SCAN's Fermi level to the bulk's HSE06 band edges through the electrostatic potential in that middle, with spin–orbit coupling in the valence edge. It and the interface energy are means of the cell's two interfaces. The interface energy is against the bulk semiconductor and the strained contact, whose strain energy is the learned potential's, at the chemical potentials given, which are in the middle of any range that is left free, and against the pure element for any added atoms. That with no reservoir has each cell at the potentials that favour it least, of those that the two crystals allow. A relaxation has settled once its forces are under 0.12 eV/Å and the next step promises under 0.03 eV, or once they are under 0.35 eV/Å and two steps have gained under 0.03 eV.", "check_against_measurements": {"summary": "This method failed its comparison with measurements on such contacts. Against published barriers of 12 compound contacts on Si and Ge, half of them sputtered nitrides and most with one reading, it was 0.30 eV off (root mean square). The difference between two contacts was 0.36 eV off, which is worse than the 0.26 eV of predicting none, and had the right sign in only 7 of 18 pairs that differ by 0.2 eV or more. Three of the nitrides, including the worst miss, had an amorphous layer at the interface, which the calculation lacks, but it fails without them too. SiGe and interface energies are unchecked. So these values are this method's, and aren't known to be a real contact's.", "properties": {}}, "notes": ["every interface is clean and at 0 K; the search lets the outer 3 to 4 Å of each crystal mix, which for a reactive metal can take up most or all of the contact, as that may be only 11 Å thick", "the search is short and can miss the lowest arrangement, and the barriers have no image lowering or band bending", "the k-mesh is shifted to leave out the zone's centre, so states at a band's very edge aren't sampled; a negative barrier means that the Fermi level lies in the band, and its size is rough", "VASP supplied the band edges' small steps from the k-mesh to the true extrema, and the spin–orbit shift", "SiGe is an ordered crystal, which stands for the alloy with equal parts"], "caution": "Some of these results are doubtful; see the notes after them.", "electron_barrier_eV": 0.94, "hole_barrier_eV": 0.09, "hse06_band_gap_eV": 1.03, "interface_energy_J_per_m2": -2.83, "interface_energy_with_no_reservoir_J_per_m2": -1.32, "values_are": "means over the cells", "cells_without_a_result": 0, "barrier_standard_error_eV": 0.1, "barrier_standard_error_is": "from the 0.14 eV by which such a contact's cells usually scatter", "chemical_potentials_against_the_elements_eV": {"Si": 0.01, "Ge": 0.01, "Re": -3.54, "O": -1.17}, "cells": [{"contact_face": "(110)", "contact_strains_percent": [4.7, -1.3], "area_angstrom2": 61.5, "formula": "Ge36O55Re15Si40", "electron_barrier_eV": 0.98, "hole_barrier_eV": 0.06, "interface_energy_J_per_m2": -2.86, "rough_electron_barriers_at_the_semiconductors_upper_and_lower_faces_from_the_field_in_its_middle_eV": [0.91, 1.05], "k_mesh": [6, 2, 1], "largest_force_eV_per_angstrom": 0.044, "relaxation_settled": true, "thickest_mixed_layer_angstrom": 1.9, "contact_atoms": 70, "contact_atoms_over_3.6_angstrom_from_the_semiconductors": 46, "structure_from_the_learned_potential": {"lattice_angstrom": [[3.921, 3.921, 0.0], [-7.841, 7.841, 0.0], [-0.759, -1.528, 41.368]], "species": ["O", "O", "O", "O", "O", "O", "O", "Re", "Re", "O", "Re", "O", "O", "O", "O", "O", "O", "O", "Si", "Si", "Si", "Si", "O", "Ge", "Ge", "Ge", "Ge", "O", "Si", "Si", "Si", "Si", "Ge", "Ge", "Ge", "Ge", "Si", "Si", "Si", "Si", "Ge", "Ge", "Ge", "Ge", "Si", "Si", "Si", "Si", "Ge", "Ge", "Ge", "Ge", "Si", "Si", "Si", "Si", "Ge", "Ge", "Ge", "Ge", "Si", "Si", "Si", "Si", "Ge", "Ge", "Ge", "Ge", "Si", "Si", "Si", "Si", "Ge", "Ge", "Ge", "Ge", "Si", "Si", "Si", "Si", "Ge", "Ge", "Ge", "Ge", "Si", "Si", "Si", "Si", "Ge", "Ge", "Ge", "Ge", "Si", "Si", "Si", "O", "O", "O", "O", "Si", "O", "O", "O", "O", "O", "Re", "O", "O", "Re", "Re", "O", "O", "O", "O", "O", "O", "O", "O", "O", "Re", "Re", "Re", "O", "O", "O", "O", "O", "O", "O", "O", "O", "Re", "Re", "Re", "O", "O", "O", "O", "O", "O", "O", "O", "O", "Re", "Re", "Re"], "cartesian_positions_angstrom": [[-4.088, 8.519, -16.248], [-3.419, 3.708, -16.163], [1.077, 3.251, -15.932], [-0.816, 1.257, -15.827], [-5.933, 6.699, -15.684], [-1.576, 5.573, -15.67], [-1.813, 8.094, -15.13], [-3.151, 9.371, -15.042], [-0.476, 6.818, -14.955], [-4.503, 10.608, -14.778], [2.086, 4.14, -14.642], [0.848, 5.562, -14.569], [0.933, 3.317, -13.256], [-3.466, 8.766, -13.302], [-0.231, 7.56, -13.223], [3.162, 4.663, -13.07], [-5.997, 8.099, -12.457], [-1.558, 4.111, -12.461], [0.001, 3.749, -12.024], [-4.411, 8.282, -12.066], [-3.103, 3.792, -11.979], [0.285, 0.324, -11.903], [-3.779, 6.888, -11.616], [0.65, 5.708, -10.786], [-4.0, 10.042, -10.546], [-3.967, 5.518, -10.46], [0.119, 2.068, -10.328], [-0.972, 6.125, -10.088], [-2.058, 9.739, -9.164], [-5.792, 9.896, -9.008], [-2.121, 5.893, -8.986], [-1.788, 1.922, -8.962], [-5.842, 7.82, -7.735], [-2.035, 7.865, -7.634], [-1.966, 3.917, -7.627], [1.999, 3.925, -7.546], [3.99, 3.919, -6.247], [-0.011, 3.923, -6.232], [-3.951, 3.921, -6.268], [-3.954, 7.843, -6.243], [0.0, 1.96, -4.852], [0.0, 5.881, -4.852], [-3.921, 5.881, -4.852], [-3.921, 9.802, -4.852], [-1.96, 9.802, -3.465], [1.96, 1.96, -3.465], [-1.96, 1.96, -3.465], [-1.96, 5.881, -3.465], [-5.881, 7.841, -2.079], [1.96, 3.921, -2.079], [-1.96, 3.921, -2.079], [-1.96, 7.841, -2.079], [-3.921, 3.921, -0.693], [-3.921, 7.841, -0.693], [3.921, 3.921, -0.693], [0.0, 3.921, -0.693], [-3.921, 5.881, 0.693], [-3.921, 9.802, 0.693], [0.0, 1.96, 0.693], [0.0, 5.881, 0.693], [-1.96, 1.96, 2.079], [-1.96, 5.881, 2.079], [-5.881, 5.881, 2.079], [1.96, 1.96, 2.079], [-1.96, 3.921, 3.465], [-1.96, 7.841, 3.465], [-5.881, 7.841, 3.465], [1.96, 3.921, 3.465], [3.921, 3.921, 4.852], [0.0, 3.921, 4.852], [0.0, 7.841, 4.852], [-3.921, 7.841, 4.852], [0.048, 1.954, 6.235], [-0.046, 5.884, 6.234], [-3.952, 5.881, 6.253], [-3.889, 9.799, 6.253], [1.96, 5.877, 7.53], [-2.018, 5.935, 7.654], [-5.824, 9.739, 7.656], [-1.96, 9.799, 7.708], [2.036, 3.932, 8.904], [-2.035, 3.899, 8.903], [-2.064, 7.866, 9.149], [-5.778, 7.808, 9.154], [-0.0, 3.913, 10.128], [-7.815, 7.85, 10.388], [-0.031, 7.819, 10.383], [-3.92, 7.836, 10.792], [0.062, 2.072, 11.57], [-0.071, 5.753, 11.566], [-4.111, 10.028, 12.058], [-3.74, 5.64, 12.05], [1.954, 5.873, 12.706], [1.681, 2.815, 13.207], [-1.696, 5.005, 13.199], [-4.982, 4.98, 13.201], [-2.881, 10.714, 13.204], [1.934, 4.431, 13.52], [-1.943, 3.391, 13.527], [-1.936, 9.842, 14.218], [1.222, 2.282, 14.664], [-1.229, 5.561, 14.643], [-2.864, 8.887, 15.138], [-4.845, 6.962, 14.951], [0.035, 3.961, 16.355], [-3.919, 7.847, 16.426], [-2.601, 6.556, 16.478], [-5.209, 9.167, 16.496], [1.301, 2.604, 16.535], [-1.227, 5.322, 16.523], [-2.14, 4.334, 17.709], [2.288, 3.656, 17.594], [0.238, 1.604, 17.54], [-0.11, 6.403, 17.387], [-2.986, 8.758, 17.762], [-4.97, 6.8, 17.543], [1.985, 5.909, 18.98], [-0.613, 8.526, 18.946], [-3.278, 11.124, 18.937], [0.704, 7.239, 19.006], [-1.957, 9.812, 18.936], [3.272, 4.587, 19.046], [-2.322, 4.2, 20.37], [-4.819, 6.982, 20.069], [0.366, 1.67, 20.226], [-0.383, 6.146, 20.047], [-2.859, 8.926, 20.358], [2.315, 3.622, 20.293], [0.027, 3.956, 21.557], [-2.59, 6.563, 21.473], [-5.217, 9.158, 21.551], [-1.249, 5.293, 21.501], [-3.93, 7.834, 21.467], [1.317, 2.626, 21.601], [-0.169, 6.398, 22.608], [-3.057, 8.667, 22.974], [2.258, 3.578, 22.913], [-2.137, 4.461, 22.986], [-5.016, 6.715, 22.582], [0.338, 1.618, 22.828], [2.013, 5.938, 24.057], [-0.636, 8.507, 24.106], [-3.276, 11.098, 24.082], [0.732, 7.251, 23.993], [-1.981, 9.787, 23.963], [3.278, 4.592, 24.169]]}, "structure_relaxed_in_r2scan": {"lattice_angstrom": [[3.921, 3.921, 0.0], [-7.841, 7.841, 0.0], [-0.727, -1.506, 41.359]], "species": ["O", "O", "O", "O", "O", "O", "O", "Re", "Re", "O", "Re", "O", "O", "O", "O", "O", "O", "O", "Si", "Si", "Si", "Si", "O", "Ge", "Ge", "Ge", "Ge", "O", "Si", "Si", "Si", "Si", "Ge", "Ge", "Ge", "Ge", "Si", "Si", "Si", "Si", "Ge", "Ge", "Ge", "Ge", "Si", "Si", "Si", "Si", "Ge", "Ge", "Ge", "Ge", "Si", "Si", "Si", "Si", "Ge", "Ge", "Ge", "Ge", "Si", "Si", "Si", "Si", "Ge", "Ge", "Ge", "Ge", "Si", "Si", "Si", "Si", "Ge", "Ge", "Ge", "Ge", "Si", "Si", "Si", "Si", "Ge", "Ge", "Ge", "Ge", "Si", "Si", "Si", "Si", "Ge", "Ge", "Ge", "Ge", "Si", "Si", "Si", "O", "O", "O", "O", "Si", "O", "O", "O", "O", "O", "Re", "O", "O", "Re", "Re", "O", "O", "O", "O", "O", "O", "O", "O", "O", "Re", "Re", "Re", "O", "O", "O", "O", "O", "O", "O", "O", "O", "Re", "Re", "Re", "O", "O", "O", "O", "O", "O", "O", "O", "O", "Re", "Re", "Re"], "cartesian_positions_angstrom": [[-4.12, 8.456, -16.193], [-3.353, 3.814, -15.99], [1.032, 3.224, -15.866], [-0.862, 1.232, -15.78], [-5.997, 6.602, -15.778], [-1.462, 5.7, -15.873], [-1.842, 8.076, -15.043], [-3.212, 9.337, -15.014], [-0.453, 6.851, -14.896], [-4.535, 10.583, -14.788], [2.047, 4.115, -14.598], [0.809, 5.552, -14.524], [0.923, 3.294, -13.188], [-3.541, 8.759, -13.276], [-0.199, 7.608, -13.173], [3.133, 4.616, -13.029], [-6.036, 8.058, -12.422], [-1.56, 4.119, -12.43], [-0.011, 3.742, -11.956], [-4.451, 8.233, -12.02], [-3.087, 3.79, -11.906], [0.253, 0.28, -11.849], [-3.817, 6.812, -11.666], [0.638, 5.693, -10.753], [-4.024, 9.999, -10.521], [-3.966, 5.514, -10.41], [0.081, 2.037, -10.303], [-1.007, 6.146, -10.136], [-2.066, 9.733, -9.144], [-5.82, 9.893, -8.98], [-2.108, 5.902, -8.978], [-1.823, 1.902, -8.922], [-5.854, 7.816, -7.727], [-2.029, 7.856, -7.614], [-1.959, 3.926, -7.627], [1.99, 3.912, -7.523], [3.981, 3.917, -6.237], [-0.012, 3.92, -6.22], [-3.942, 3.925, -6.258], [-3.96, 7.84, -6.234], [0.0, 1.96, -4.852], [0.0, 5.881, -4.852], [-3.921, 5.881, -4.852], [-3.921, 9.802, -4.852], [-1.96, 9.802, -3.465], [1.96, 1.96, -3.465], [-1.96, 1.96, -3.465], [-1.96, 5.881, -3.465], [-5.881, 7.841, -2.079], [1.96, 3.921, -2.079], [-1.96, 3.921, -2.079], [-1.96, 7.841, -2.079], [-3.921, 3.921, -0.693], [-3.921, 7.841, -0.693], [3.921, 3.921, -0.693], [0.0, 3.921, -0.693], [-3.921, 5.881, 0.693], [-3.921, 9.802, 0.693], [0.0, 1.96, 0.693], [0.0, 5.881, 0.693], [-1.96, 1.96, 2.079], [-1.96, 5.881, 2.079], [-5.881, 5.881, 2.079], [1.96, 1.96, 2.079], [-1.96, 3.921, 3.465], [-1.96, 7.841, 3.465], [-5.881, 7.841, 3.465], [1.96, 3.921, 3.465], [3.921, 3.921, 4.852], [0.0, 3.921, 4.852], [0.0, 7.841, 4.852], [-3.921, 7.841, 4.852], [0.045, 1.956, 6.229], [-0.045, 5.886, 6.229], [-3.947, 5.88, 6.246], [-3.896, 9.802, 6.245], [1.959, 5.881, 7.518], [-2.013, 5.926, 7.647], [-5.828, 9.757, 7.647], [-1.962, 9.803, 7.684], [2.024, 3.947, 8.897], [-2.021, 3.894, 8.896], [-2.061, 7.87, 9.124], [-5.788, 7.816, 9.127], [0.003, 3.916, 10.124], [-7.822, 7.874, 10.356], [-0.023, 7.815, 10.346], [-3.924, 7.845, 10.762], [0.069, 2.077, 11.581], [-0.066, 5.768, 11.556], [-4.126, 10.046, 12.014], [-3.731, 5.642, 12.006], [1.955, 5.885, 12.699], [1.703, 2.832, 13.195], [-1.705, 5.018, 13.157], [-4.981, 4.97, 13.138], [-2.875, 10.721, 13.14], [1.927, 4.449, 13.532], [-1.942, 3.408, 13.522], [-1.954, 9.821, 14.136], [1.21, 2.27, 14.643], [-1.161, 5.59, 14.584], [-2.901, 8.847, 15.022], [-4.884, 6.918, 14.927], [0.053, 3.951, 16.3], [-3.918, 7.833, 16.343], [-2.608, 6.528, 16.412], [-5.198, 9.181, 16.456], [1.306, 2.59, 16.518], [-1.231, 5.312, 16.454], [-2.191, 4.248, 17.523], [2.276, 3.645, 17.578], [0.246, 1.588, 17.507], [-0.164, 6.343, 17.419], [-2.95, 8.763, 17.639], [-4.943, 6.842, 17.527], [2.003, 5.898, 18.948], [-0.595, 8.53, 18.892], [-3.284, 11.113, 18.911], [0.735, 7.258, 18.965], [-1.96, 9.792, 18.875], [3.27, 4.567, 19.084], [-2.216, 4.275, 20.184], [-4.888, 6.899, 20.088], [0.336, 1.634, 20.238], [-0.26, 6.256, 20.126], [-2.902, 8.87, 20.223], [2.32, 3.612, 20.277], [0.052, 3.954, 21.542], [-2.585, 6.559, 21.42], [-5.225, 9.145, 21.52], [-1.22, 5.31, 21.464], [-3.935, 7.816, 21.387], [1.316, 2.613, 21.645], [-0.215, 6.343, 22.712], [-3.015, 8.713, 22.864], [2.287, 3.573, 22.929], [-2.193, 4.366, 22.812], [-4.991, 6.742, 22.626], [0.332, 1.614, 22.872], [2.008, 5.924, 24.054], [-0.623, 8.516, 24.067], [-3.261, 11.095, 24.083], [0.768, 7.278, 23.957], [-1.998, 9.763, 23.903], [3.274, 4.58, 24.189]]}}, {"contact_face": "(111)", "contact_strains_percent": [4.7, 0.7], "area_angstrom2": 76.9, "formula": "Ge40O66Re18Si45", "electron_barrier_eV": 0.91, "hole_barrier_eV": 0.12, "interface_energy_J_per_m2": -2.8, "rough_electron_barriers_at_the_semiconductors_upper_and_lower_faces_from_the_field_in_its_middle_eV": [0.99, 0.84], "k_mesh": [6, 2, 1], "largest_force_eV_per_angstrom": 0.122, "relaxation_settled": true, "thickest_mixed_layer_angstrom": 2.9, "contact_atoms": 84, "contact_atoms_over_3.6_angstrom_from_the_semiconductors": 55, "structure_from_the_learned_potential": {"lattice_angstrom": [[3.921, 3.921, 0.0], [-11.762, 7.841, 0.0], [-6.73, 2.432, 38.032]], "species": ["Re", "Re", "Re", "O", "O", "O", "O", "O", "O", "O", "O", "O", "Re", "Re", "Re", "O", "O", "O", "O", "O", "O", "O", "O", "Si", "O", "Si", "Si", "Si", "Si", "O", "Ge", "Ge", "Ge", "Ge", "Ge", "Si", "Si", "Si", "Si", "Si", "Ge", "Ge", "Ge", "Ge", "Ge", "Si", "Si", "Si", "Si", "Si", "Ge", "Ge", "Ge", "Ge", "Ge", "Si", "Si", "Si", "Si", "Si", "Ge", "Ge", "Ge", "Ge", "Ge", "Si", "Si", "Si", "Si", "Si", "Ge", "Ge", "Ge", "Ge", "Ge", "Si", "Si", "Si", "Si", "Si", "Ge", "Ge", "Ge", "Ge", "Ge", "Si", "Si", "Si", "Si", "Si", "Ge", "Ge", "Ge", "Ge", "Ge", "Si", "Si", "Si", "Si", "Si", "O", "Ge", "Ge", "Ge", "Ge", "Ge", "O", "Si", "Si", "Si", "O", "O", "Si", "Si", "O", "O", "O", "O", "O", "O", "O", "Re", "Re", "Re", "O", "O", "O", "O", "O", "O", "O", "O", "O", "Re", "Re", "Re", "O", "O", "O", "O", "O", "O", "O", "O", "O", "Re", "Re", "Re", "O", "O", "O", "O", "O", "O", "O", "O", "O", "Re", "Re", "Re", "O", "O", "O", "O", "O", "O", "O", "O", "O"], "cartesian_positions_angstrom": [[-6.276, 7.914, -16.521], [0.213, 1.386, -16.424], [-1.073, 6.601, -16.431], [-4.658, 8.482, -15.642], [-0.872, 2.474, -15.368], [-3.448, 3.12, -15.406], [-6.405, 6.366, -15.342], [-1.505, 5.072, -15.363], [-7.338, 8.992, -15.32], [3.756, 3.771, -15.226], [-2.176, 7.655, -15.267], [1.756, 1.834, -15.27], [-7.25, 4.962, -14.554], [-8.472, 10.061, -14.447], [-1.969, 3.575, -14.397], [-8.392, 6.404, -13.748], [-0.34, 3.936, -13.285], [-3.162, 4.646, -13.276], [-2.411, 2.08, -13.233], [-4.144, 7.826, -13.135], [-8.585, 8.922, -12.904], [-10.646, 7.31, -12.671], [2.356, 3.656, -12.63], [0.932, 4.633, -12.612], [-5.859, 4.807, -12.576], [-8.967, 7.352, -12.62], [-4.24, 4.594, -12.091], [-3.367, 8.197, -11.744], [3.751, 3.759, -11.652], [-4.293, 3.237, -11.252], [-7.982, 6.283, -10.555], [0.109, 5.577, -10.484], [0.003, 1.957, -10.502], [-3.786, 6.205, -10.444], [-7.913, 9.746, -10.174], [-5.876, 6.083, -9.174], [-1.89, 1.923, -9.037], [-1.891, 5.762, -9.069], [-5.861, 9.845, -8.988], [1.841, 1.89, -8.954], [-5.833, 3.964, -7.802], [1.915, 3.901, -7.62], [-1.986, 3.87, -7.617], [-5.841, 7.882, -7.605], [-9.812, 7.829, -7.537], [-0.041, -0.012, -6.226], [-3.844, 7.843, -6.288], [-7.815, 7.848, -6.224], [-0.029, 3.919, -6.229], [-3.957, 3.932, -6.271], [0.0, 1.96, -4.852], [-7.841, 5.881, -4.852], [-7.841, 9.802, -4.852], [0.0, 5.881, -4.852], [-3.921, 5.881, -4.852], [-5.881, 9.802, -3.465], [-1.96, 5.881, -3.465], [-5.881, 5.881, -3.465], [1.96, 1.96, -3.465], [-1.96, 1.96, -3.465], [-9.802, 7.841, -2.079], [-5.881, 3.921, -2.079], [-5.881, 7.841, -2.079], [1.96, 3.921, -2.079], [-1.96, 3.921, -2.079], [-3.921, 7.841, -0.693], [0.0, 3.921, -0.693], [-3.921, 3.921, -0.693], [-7.841, 7.841, -0.693], [0.0, 0.0, -0.693], [-7.841, 5.881, 0.693], [0.0, 5.881, 0.693], [-3.921, 5.881, 0.693], [-7.841, 9.802, 0.693], [0.0, 1.96, 0.693], [-1.96, 5.881, 2.079], [1.96, 1.96, 2.079], [-1.96, 1.96, 2.079], [-5.881, 5.881, 2.079], [-5.881, 9.802, 2.079], [-5.881, 3.921, 3.465], [1.96, 3.921, 3.465], [-1.96, 3.921, 3.465], [-5.881, 7.841, 3.465], [-9.802, 7.841, 3.465], [0.0, 3.921, 4.852], [-7.841, 7.841, 4.852], [0.0, 0.0, 4.852], [-3.921, 3.921, 4.852], [-3.921, 7.841, 4.852], [-0.032, 5.897, 6.288], [-7.816, 9.811, 6.15], [0.01, 1.995, 6.309], [-3.933, 5.829, 6.264], [-7.847, 5.873, 6.218], [-5.908, 9.57, 7.547], [-5.94, 5.675, 7.634], [2.105, 2.154, 7.613], [-1.996, 2.146, 7.713], [-2.002, 5.842, 7.732], [-9.215, 8.798, 8.628], [-5.827, 7.617, 8.919], [2.056, 4.103, 8.98], [-2.149, 7.724, 9.152], [-9.896, 7.274, 9.274], [-1.982, 4.016, 9.286], [-8.411, 6.666, 10.101], [0.198, 3.703, 10.368], [0.004, 0.481, 10.46], [-4.1, 7.334, 10.51], [0.325, 2.07, 10.576], [-4.203, 5.875, 11.319], [-3.18, 4.512, 11.436], [-8.252, 6.179, 11.635], [-4.384, 8.431, 11.724], [0.479, 4.486, 11.756], [-7.82, 11.748, 12.003], [-6.742, 6.644, 12.016], [-3.938, 3.267, 12.101], [-1.956, 5.168, 12.246], [-9.428, 6.71, 12.544], [-0.298, 5.504, 13.21], [-5.496, 6.764, 13.444], [-10.623, 7.932, 13.532], [-2.614, 1.967, 14.063], [-9.126, 8.784, 14.043], [-5.866, 5.209, 14.235], [-3.88, 7.16, 14.102], [-0.65, 3.952, 14.168], [0.01, 1.32, 14.291], [-6.526, 7.846, 14.419], [-1.261, 6.542, 14.388], [-7.156, 10.498, 14.528], [-1.175, 2.453, 15.254], [-2.428, 7.62, 15.374], [-7.716, 8.913, 15.488], [2.238, 4.85, 16.3], [-8.36, 7.377, 16.288], [-3.031, 6.146, 16.332], [-2.343, 3.554, 16.254], [-8.903, 10.026, 16.353], [-3.647, 8.745, 16.28], [0.271, 2.926, 16.387], [-6.294, 9.26, 16.609], [-4.947, 4.174, 16.497], [1.815, 3.35, 17.396], [-8.599, 5.876, 17.461], [-3.357, 4.626, 17.427], [1.421, 1.803, 18.44], [-4.977, 8.312, 18.559], [-3.69, 3.129, 18.534], [0.788, 4.436, 18.509], [-9.647, 7.004, 18.55], [-4.42, 5.702, 18.545], [3.404, 3.748, 18.366], [-7.015, 6.416, 18.346], [-1.792, 5.162, 18.336], [-10.814, 8.134, 19.484], [-5.577, 6.808, 19.529], [-0.366, 5.539, 19.516], [-7.411, 10.579, 20.574], [-6.108, 5.298, 20.545], [-0.982, 4.023, 20.451], [-0.212, 1.425, 20.415], [-6.73, 7.936, 20.504], [-1.478, 6.638, 20.571], [-9.366, 8.614, 20.612], [-4.117, 7.188, 20.687], [-2.845, 1.943, 20.717]]}, "structure_relaxed_in_r2scan": {"lattice_angstrom": [[3.921, 3.921, 0.0], [-11.762, 7.841, 0.0], [-6.669, 2.496, 38.023]], "species": ["Re", "Re", "Re", "O", "O", "O", "O", "O", "O", "O", "O", "O", "Re", "Re", "Re", "O", "O", "O", "O", "O", "O", "O", "O", "Si", "O", "Si", "Si", "Si", "Si", "O", "Ge", "Ge", "Ge", "Ge", "Ge", "Si", "Si", "Si", "Si", "Si", "Ge", "Ge", "Ge", "Ge", "Ge", "Si", "Si", "Si", "Si", "Si", "Ge", "Ge", "Ge", "Ge", "Ge", "Si", "Si", "Si", "Si", "Si", "Ge", "Ge", "Ge", "Ge", "Ge", "Si", "Si", "Si", "Si", "Si", "Ge", "Ge", "Ge", "Ge", "Ge", "Si", "Si", "Si", "Si", "Si", "Ge", "Ge", "Ge", "Ge", "Ge", "Si", "Si", "Si", "Si", "Si", "Ge", "Ge", "Ge", "Ge", "Ge", "Si", "Si", "Si", "Si", "Si", "O", "Ge", "Ge", "Ge", "Ge", "Ge", "O", "Si", "Si", "Si", "O", "O", "Si", "Si", "O", "O", "O", "O", "O", "O", "O", "Re", "Re", "Re", "O", "O", "O", "O", "O", "O", "O", "O", "O", "Re", "Re", "Re", "O", "O", "O", "O", "O", "O", "O", "O", "O", "Re", "Re", "Re", "O", "O", "O", "O", "O", "O", "O", "O", "O", "Re", "Re", "Re", "O", "O", "O", "O", "O", "O", "O", "O", "O"], "cartesian_positions_angstrom": [[-6.291, 7.876, -16.553], [0.209, 1.353, -16.424], [-1.07, 6.575, -16.456], [-4.719, 8.424, -15.572], [-0.905, 2.462, -15.386], [-3.46, 3.115, -15.4], [-6.537, 6.319, -15.395], [-1.534, 5.049, -15.371], [-7.389, 8.963, -15.37], [3.683, 3.726, -15.22], [-2.216, 7.634, -15.262], [1.702, 1.769, -15.176], [-7.278, 4.91, -14.54], [-8.488, 10.014, -14.452], [-1.982, 3.563, -14.415], [-8.349, 6.35, -13.656], [-0.341, 3.932, -13.299], [-3.178, 4.633, -13.273], [-2.411, 2.067, -13.234], [-4.175, 7.759, -13.122], [-8.487, 8.897, -12.894], [-10.592, 7.355, -12.647], [2.362, 3.645, -12.63], [0.924, 4.626, -12.61], [-5.899, 4.79, -12.58], [-8.911, 7.346, -12.561], [-4.27, 4.556, -12.102], [-3.399, 8.148, -11.739], [3.768, 3.77, -11.692], [-4.386, 3.164, -11.324], [-7.974, 6.216, -10.54], [0.11, 5.572, -10.487], [-0.005, 1.91, -10.483], [-3.786, 6.153, -10.452], [-7.919, 9.942, -10.089], [-5.864, 6.088, -9.159], [-1.907, 1.924, -9.041], [-1.886, 5.744, -9.074], [-5.847, 9.834, -8.96], [1.823, 1.89, -8.942], [-5.836, 3.948, -7.809], [1.91, 3.915, -7.609], [-1.978, 3.868, -7.61], [-5.854, 7.872, -7.586], [-9.804, 7.828, -7.526], [-0.038, -0.015, -6.225], [-3.849, 7.841, -6.287], [-7.819, 7.848, -6.204], [-0.028, 3.919, -6.216], [-3.952, 3.928, -6.271], [0.0, 1.96, -4.852], [-7.841, 5.881, -4.852], [-7.841, 9.802, -4.852], [0.0, 5.881, -4.852], [-3.921, 5.881, -4.852], [-5.881, 9.802, -3.465], [-1.96, 5.881, -3.465], [-5.881, 5.881, -3.465], [1.96, 1.96, -3.465], [-1.96, 1.96, -3.465], [-9.802, 7.841, -2.079], [-5.881, 3.921, -2.079], [-5.881, 7.841, -2.079], [1.96, 3.921, -2.079], [-1.96, 3.921, -2.079], [-3.921, 7.841, -0.693], [0.0, 3.921, -0.693], [-3.921, 3.921, -0.693], [-7.841, 7.841, -0.693], [0.0, 0.0, -0.693], [-7.841, 5.881, 0.693], [0.0, 5.881, 0.693], [-3.921, 5.881, 0.693], [-7.841, 9.802, 0.693], [0.0, 1.96, 0.693], [-1.96, 5.881, 2.079], [1.96, 1.96, 2.079], [-1.96, 1.96, 2.079], [-5.881, 5.881, 2.079], [-5.881, 9.802, 2.079], [-5.881, 3.921, 3.465], [1.96, 3.921, 3.465], [-1.96, 3.921, 3.465], [-5.881, 7.841, 3.465], [-9.802, 7.841, 3.465], [0.0, 3.921, 4.852], [-7.841, 7.841, 4.852], [0.0, 0.0, 4.852], [-3.921, 3.921, 4.852], [-3.921, 7.841, 4.852], [-0.038, 5.902, 6.283], [-7.835, 9.804, 6.129], [0.016, 1.993, 6.323], [-3.933, 5.832, 6.274], [-7.851, 5.878, 6.217], [-5.93, 9.602, 7.52], [-5.952, 5.684, 7.648], [2.116, 2.144, 7.608], [-2.007, 2.148, 7.707], [-2.0, 5.867, 7.74], [-9.181, 8.828, 8.668], [-5.806, 7.648, 8.875], [2.047, 4.096, 8.957], [-2.175, 7.75, 9.168], [-9.902, 7.293, 9.24], [-1.971, 4.028, 9.277], [-8.432, 6.587, 10.036], [0.206, 3.691, 10.354], [-0.01, 0.471, 10.417], [-4.143, 7.364, 10.496], [0.305, 2.061, 10.609], [-4.201, 5.908, 11.322], [-3.152, 4.539, 11.386], [-8.269, 6.185, 11.586], [-4.467, 8.431, 11.75], [0.516, 4.487, 11.735], [-7.919, 11.657, 11.931], [-6.769, 6.618, 11.984], [-3.884, 3.279, 12.049], [-1.927, 5.197, 12.195], [-9.444, 6.828, 12.424], [-0.269, 5.535, 13.177], [-5.455, 6.808, 13.351], [-10.677, 7.946, 13.454], [-2.618, 2.008, 14.051], [-9.204, 8.574, 14.234], [-5.851, 5.267, 14.15], [-3.887, 7.192, 14.133], [-0.638, 4.014, 14.142], [-0.009, 1.341, 14.168], [-6.49, 7.9, 14.305], [-1.243, 6.584, 14.298], [-7.278, 10.479, 14.355], [-1.15, 2.501, 15.235], [-2.393, 7.665, 15.329], [-7.666, 8.936, 15.453], [2.306, 4.87, 16.253], [-8.161, 7.404, 16.35], [-2.919, 6.178, 16.306], [-2.269, 3.579, 16.268], [-8.799, 10.06, 16.372], [-3.562, 8.77, 16.306], [0.355, 2.938, 16.296], [-6.17, 9.384, 16.44], [-4.862, 4.232, 16.37], [1.863, 3.388, 17.346], [-8.548, 5.902, 17.436], [-3.331, 4.668, 17.378], [1.435, 1.85, 18.41], [-5.035, 8.337, 18.5], [-3.742, 3.175, 18.469], [0.781, 4.487, 18.411], [-9.636, 7.036, 18.484], [-4.413, 5.752, 18.478], [3.409, 3.812, 18.388], [-7.017, 6.372, 18.455], [-1.802, 5.172, 18.384], [-10.76, 8.174, 19.463], [-5.53, 6.827, 19.534], [-0.333, 5.572, 19.484], [-7.329, 10.604, 20.551], [-5.972, 5.329, 20.601], [-0.85, 4.048, 20.453], [-0.122, 1.45, 20.452], [-6.648, 7.952, 20.547], [-1.407, 6.644, 20.603], [-9.289, 8.638, 20.555], [-4.027, 7.258, 20.62], [-2.761, 2.014, 20.588]]}}], "notes_on_the_results": {"notes": ["at hole barriers under 0.13 eV the Fermi level is inside r²SCAN's own valence band, whose holes may hold the barrier up", "in all of its cells the two crystals have mixed, so the interface isn't abrupt: the barrier there is that of the mixed layer found, and not of the contact's own crystal and face, and the interface energy includes the heat of that reaction, as far as this thin cell and short search let it go", "the search could add or remove atoms at the chemical potentials given, as if from a reservoir, and the interface energy includes what that gained; had the two crystals been their only source, with pure elements left over, the same cells would give −1.32 J/m², or less if those elements reacted in turn"]}, "run_times": ["structure search with the learned potential PET-MAD, 7 runs (132 to 216 atoms): 598 to 1,064 s each on 16 vCPUs (AMD EPYC, Intel Xeon).", "r²SCAN relaxation in our DFT code, 2 runs (146 to 169 atoms): 311 to 629 s each on 16 vCPUs (AMD EPYC).", "r²SCAN single point in our DFT code (146 atoms): 308 s on 16 vCPUs (AMD EPYC).", "r²SCAN single point in our DFT code (169 atoms): 162 s on 16 vCPUs (AMD EPYC)."]}